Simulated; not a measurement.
{"formula": "K2ZnBr4", "space_group": "P2_1", "property": "refractive index and optical absorption", "method": {"name": "r²SCAN+rVV10 by independent particles, moved to HSE06's gap, without excitons, local fields, phonons or spin–orbit coupling", "program": "dft", "known_error": "In our tests on 54 crystals with direct gaps over 1.2 eV, it missed the refractive index measured below the gap by 3% on average, while Abbe numbers were about a quarter too high, and absorption near the edge was often only half the measured."}, "notes": ["The onsets rest on HSE06's gap, which is too narrow in such halides, and leave out excitons, which lower a real edge and so take back part of that error. In our tests on five, that gap lay from 1.5 eV under the measured edge of absorption to 0.3 above it.", "The remaining notes are on the crystal's structure and ground state.", "The gap of a halide in r²SCAN+rVV10 is typically 25 to 35% too narrow, by our tests."], "caution": "Some of these results are doubtful; see the notes after them.", "values": {"refractive_index_at_long_wavelengths": 1.72, "electronic_permittivity": 2.95, "refractive_index_at_589_nm": 1.75, "refractive_index_at_589_nm_by_polarisation": {"along b": 1.74, "nearly perpendicular to the bc plane": 1.75, "at 3° from c": 1.75}, "birefringence_at_long_wavelengths": 0.01, "birefringence_at_589_nm": 0.01, "abbe_number": 35, "onset_of_direct_absorption_at_1_per_μm_eV": 5.1, "onset_above_band_gap_eV": 0.07, "onset_of_direct_absorption_at_10_per_μm_eV": 5.79, "direct_absorption_at_589_nm_per_μm": 0, "efficiency_of_an_ideal_solar_cell_0.5_μm_thick_by_direct_absorption_percent": 0.0}, "structure": {"cell": {"a": 7.167, "b": 7.399, "c": 8.934, "beta": 108.71}, "sites": [["K", "2a", 0.2124, 0, 0.05], ["K", "2a", 0.2704, -0.0021, 0.571], ["Zn", "2a", 0.2189, 0.5308, 0.7961], ["Br", "2a", 0.0181, 0.2634, 0.7427], ["Br", "2a", 0.0241, 0.2702, 0.2703], ["Br", "2a", 0.4006, 0.5582, 0.073], ["Br", "2a", 0.419, 0.5506, 0.6272]], "relaxed_in": "r²SCAN+rVV10", "starting_structure": "a measured one from the Crystallography Open Database"}, "ground_state": {"method": "r²SCAN+rVV10", "program": "dft", "energy_above_hull_meV_per_atom": 0, "magnetic_order": "none"}, "notes_on_the_results": {"notes": ["Every transition is moved up by 0.69 eV, which makes the least direct gap 5.03 eV, as in HSE06. That is also its band gap.", "The transition across r²SCAN+rVV10's least direct gap, at Γ, is allowed: its Kane energy 2|p|²/m is 2.49 eV, as a mean over polarisations.", "Some polarisation reaches 1 per μm at 5.04 eV, and at 5.38 eV all of them do, a spread of 0.34 eV. The first polarisation lies along b and the last at 11° from c, 90° apart.", "Up to 12 eV, the mean ε₂, smoothed, has peaks of 2.0 at 6.7 eV and 5.2 at 8.3 eV.", "Spin–orbit coupling, which is left out, narrows the band gap by 0.10 eV, and may move the onsets by as much."]}, "run_times": {"this_property": ["HSE06 single point with band energies (14 atoms, 18 k-points, bands at 6 k-points): 30 s on 16 vCPUs (AMD EPYC).", "r²SCAN+rVV10 single point with independent-particle optics, 2 runs (14 atoms, 40 k-points): 56 s (1 k-point for the optics, 38 empty bands) and 19 min (78 empty bands) on 4 vCPUs.", "Together these used 86 vCPU-minutes."]}}